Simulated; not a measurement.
{"formula": "BiCu3S3", "space_group": "P2_12_12_1", "property": "the phonon spectrum, its stability, and the vibrational entropy and zero-point energy", "method": {"name": "harmonic phonons, starting from the crystal as relaxed in r²SCAN", "program": "dft", "settings": {"functional": "PBEsol"}, "run_in": "PBEsol", "as_run": ["The crystal was first relaxed again in that method, from 19.23 to 17.57 Å³ per atom (9% less than in r²SCAN, with a 5% shorter).", "The LO–TO splitting is from Born charges and ε∞ found by perturbation theory with PBEsol."], "by_quantity": ["standard entropy: PBEsol, harmonic, at 298 K, on the crystal relaxed again in that; relaxed again to a volume 9% smaller than its ground state's", "heat capacity: PBEsol, harmonic, at constant volume, at 298 K, on the crystal relaxed again in that; relaxed again to a volume 9% smaller than its ground state's", "highest phonon at Γ without LO–TO splitting: PBEsol, harmonic, on the crystal relaxed again in that; relaxed again to a volume 9% smaller than its ground state's"], "in_general": "Force constants come from frozen waves, after relaxing the crystal again if the functional is another, and the LO–TO splitting from Born charges. Anharmonicity is left out, so a structure that heat keeps stable can have imaginary modes. Soft modes depend strongly on the cell, and therefore on the functional. Nine in ten simple crystals' entropies lie within 6% of measured ones (76 tests; CRC Handbook; Robie and Hemingway, 1995). The DFT code gives the forces and Born charges. Our own scripts find the force constants and frequencies at the calculated wavevectors. phonopy interpolates between them, and the scripts sum over its modes."}, "notes": ["Dispersion: every mode's frequency in cm⁻¹ along three lines from Γ, in the reciprocal axes of the conventional cell, up to the wave that doubles the primitive cell. A point with * is interpolated. At ζ = 0 the modes have the field of a long wave along that line."], "caution": "Some of these results are doubtful; see the notes after them.", "structure": {"cell": {"a": 6.659, "b": 7.73, "c": 10.46}, "sites": [["Bi", "4a", 0.1232, 0.1961, 0.263], ["Cu", "4a", 0.0256, 0.5599, 0.5417], ["Cu", "4a", 0.0645, 0.1734, 0.5962], ["Cu", "4a", 0.1282, 0.3637, 0.9145], ["S", "4a", 0.0932, 0.8088, 0.4271], ["S", "4a", 0.1019, 0.8271, 0.0585], ["S", "4a", 0.118, 0.5514, 0.7491]], "relaxed_in": "r²SCAN", "starting_structure": "a measured one from the Crystallography Open Database"}, "values": {"has_no_imaginary_phonon_by_PBEsol": "True (relaxed again to a volume 9% smaller than its ground state's)", "lowest_optical_phonon_at_Γ_(negative_if_imaginary)_by_PBEsol_in_cm⁻¹": "26 (relaxed again to a volume 9% smaller than its ground state's)", "highest_phonon_at_Γ_without_the_LO_shift_by_PBEsol_in_cm⁻¹": "357 (relaxed again to a volume 9% smaller than its ground state's)", "lowest_phonon_among_the_waves_that_double_the_cell_(negative_if_imaginary)_by_PBEsol_in_cm⁻¹": "22 (relaxed again to a volume 9% smaller than its ground state's)", "most_imaginary_phonon_(negative_or_0_if_there_is_none)_by_PBEsol_in_cm⁻¹": "0 (relaxed again to a volume 9% smaller than its ground state's)", "top_of_the_phonon_spectrum_by_PBEsol_in_cm⁻¹": "358 (relaxed again to a volume 9% smaller than its ground state's)", "mean_phonon_frequency_by_PBEsol_in_cm⁻¹": "166 (relaxed again to a volume 9% smaller than its ground state's)", "ratio_of_the_lowest_phonon_gap's_upper_edge_to_its_lower_(1_if_there_is_no_gap)_by_PBEsol": "1.17 (relaxed again to a volume 9% smaller than its ground state's)", "zero-point_energy_by_PBEsol_in_meV_per_atom": "30.8 (relaxed again to a volume 9% smaller than its ground state's)", "vibrational_entropy_at_298_K_by_PBEsol_in_J/(K·mol_of_atoms)": "37.5 (relaxed again to a volume 9% smaller than its ground state's)", "harmonic_heat_capacity_at_298_K_by_PBEsol_in_J/(K·mol_of_atoms)": "23.3 (relaxed again to a volume 9% smaller than its ground state's)"}, "notes_on_the_results": {"notes": ["Harmonic phonons with PBEsol, by frozen waves at 8 distinct wavevectors, interpolated by phonopy from a superlattice that is at least 12 Å across. The crystal was first relaxed again in that method, from 19.23 to 17.57 Å³ per atom (9% less than in r²SCAN, with a 5% shorter). The LO–TO splitting is from Born charges and ε∞ found by perturbation theory with PBEsol.", "Structure in PBEsol: {\"group\": \"P2_12_12_1\", \"cell\": {\"a\": 6.307, \"b\": 7.451, \"c\": 10.471}, \"sites\": [[\"Bi\", \"4a\", 0.1027, 0.1562, 0.2627], [\"Cu\", \"4a\", -0.015, 0.5583, 0.5528], [\"Cu\", \"4a\", 0.0093, 0.2128, 0.6041], [\"Cu\", \"4a\", 0.1117, 0.3882, 0.9229], [\"S\", \"4a\", 0.1175, 0.8119, 0.4275], [\"S\", \"4a\", 0.1357, 0.8328, 0.0721], [\"S\", \"4a\", 0.1495, 0.5462, 0.743]]} Neighbours: Bi has 6 S (3 at 2.64 to 2.72 and 3 at 3.09 to 3.23 Å) and 1 Cu at 3.08 Å [1 more S at 3.64 Å]. Cu1 has 4 S at 2.25 to 2.52 Å and 3 Cu (1 at 2.55, 1 at 2.63 and 1 at 2.91 Å) [CuS₄, with angles of 91 to 130°]. Cu2 has 4 S (3 at 2.24 to 2.29 and 1 at 3.01 Å), 2 Cu at 2.55 and 2.63 Å and 1 Bi at 3.08 Å [CuS₄, with angles of 85 to 128°; 1 more S at 3.58 Å]. Cu3 has 3 S (1 at 2.21, 1 at 2.23 and 1 at 2.27 Å) and 3 Cu (2 at 2.55 and 1 at 2.91 Å). S1 has 4 Cu at 2.21 to 2.52 Å and 2 Bi at 2.69 and 3.09 Å. S2 has 3 Cu (1 at 2.24, 1 at 2.26 and 1 at 2.29 Å) and 2 Bi at 2.64 and 3.14 Å. S3 has 4 Cu (3 at 2.23 to 2.26 and 1 at 3.01 Å) and 2 Bi at 2.72 and 3.23 Å. The shortest Bi–Bi distance is 3.95 Å.", "Stability: no mode is imaginary at the wavevectors that were calculated, and the interpolation finds none between them, though it can miss a weak instability to a uniform strain.", "At Γ the optical modes are at 26, 37, 38, 40, 42, 44, 47, 49, 49, 50, 53, 53, 56, 58, 59, 68, 69, 70, 70, 72, 75, 75, 77, 79, 87, 89, 91, 98, 98, 98, 101, 110, 111, 116, 117, 130, 132, 136, 140, 140, 140, 150, 151, 155, 158, 187, 189, 206, 211, 214, 217, 221, 222, 234, 238, 241, 245, 246, 249, 249, 252, 254, 255, 256, 270, 282, 285, 299, 306, 316, 319, 325, 327, 327, 328, 342, 343, 347, 350, 352 and 357 cm⁻¹. That is without the field of a longitudinal wave, which raises no mode above the highest. The whole spectrum's top is 358 cm⁻¹.", "On the zone's boundary, where a wave doubles the cell, the lowest mode at each point is 22 cm⁻¹ at q = (1/2, 0, 0), 25 cm⁻¹ at q = (1/2, 0, 1/2), 25 cm⁻¹ at q = (0, 0, 1/2), 29 cm⁻¹ at q = (0, 1/2, 0), 31 cm⁻¹ at q = (0, 1/2, 1/2), 35 cm⁻¹ at q = (1/2, 1/2, 0) and 37 cm⁻¹ at q = (1/2, 1/2, 1/2). The softest has 61% of its kinetic energy on Bi and 30% on Cu. Bi moves furthest. Here q is in the reciprocal axes of the conventional cell.", "Branches, with each element's share of their kinetic energy: 48 from 0 to 160 cm⁻¹ (62% Cu, 24% Bi, 14% S); 20 from 187 to 271 cm⁻¹ (78% S, 20% Cu); 4 from 281 to 307 cm⁻¹ (91% S); 12 from 316 to 358 cm⁻¹ (84% S, 16% Cu). The widest gap between them spans 27 cm⁻¹. The lowest gap runs from 160 to 187 cm⁻¹, and the frequency of its upper edge is 1.17 times that of its lower edge.", "The mean frequency is 166 cm⁻¹. By element it is 68 for Bi, 121 for Cu and 242 for S. At 298 K the root-mean-square displacement along one axis, averaged over all directions, is 0.128 Å for Bi, 0.147 Å for Cu and 0.114 Å for S.", "The zero-point energy is 30.8 meV per atom, and the vibrational free energy, with it, is −33 meV per atom at 298 K, −179 at 600 K and −432 at 1000 K. At 298 K the entropy is 37.5 and the heat capacity at constant volume 23.3 J/(K·mol of atoms), which is 93% of 3R. These leave out anharmonicity and thermal expansion.", "Along (ζ, 0, 0), ζ = 0: 0 (×3), 26, 37, 38, 40, 42, 44, 47, 49, 50, 50, 53, 53, 56, 58, 59, 68, 69, 70, 70, 72, 75, 77, 77, 79, 87, 89, 91, 98, 98, 100, 102, 110, 111, 117 (×2), 130, 132, 137, 140, 140, 140, 150, 154, 155, 158, 187, 189, 208, 211, 214, 221, 222, 227, 234, 238, 241, 246, 247, 249, 249, 252, 254, 255, 262, 270, 282, 285, 299, 306, 316, 319, 325, 327, 327, 328, 342, 343, 347, 351, 352, 357; ζ = 1/4*: 17, 23, 23, 32, 35, 39, 42, 43, 45, 45, 49, 51, 51, 52, 56, 57, 58, 61, 65, 65, 69, 71, 72, 74, 77, 77, 81, 86, 90, 94, 97, 98, 99, 105, 106, 112, 116, 118, 125, 130, 133, 135, 142, 147, 149, 154, 155, 157, 190, 191, 207, 211, 212, 216, 224, 227, 235, 235, 243, 244, 249, 249, 252, 254, 256, 256, 264, 267, 282, 288, 295, 304, 317, 320, 325, 327, 327, 328, 333, 343, 347, 349, 355, 358; ζ = 1/2: 22 (×2), 35 (×2), 36 (×2), 41 (×2), 45 (×2), 51 (×2), 54 (×2), 57 (×2), 60 (×2), 63 (×2), 70 (×2), 74 (×2), 76 (×2), 83 (×2), 92 (×2), 97 (×2), 102 (×2), 110 (×2), 119 (×2), 123 (×2), 132 (×2), 146 (×2), 152 (×2), 155 (×2), 193 (×2), 207 (×2), 211 (×2), 228 (×2), 232 (×2), 243 (×2), 252 (×2), 253 (×2), 258 (×2), 264 (×2), 287 (×2), 296 (×2), 321 (×2), 322 (×2), 328 (×2), 335 (×2), 347 (×2), 358 (×2).", "Along (0, ζ, 0), ζ = 0: 0 (×3), 26, 38, 40, 42, 43, 44, 47, 49, 49, 50, 53, 54, 56, 58, 59, 68, 69, 70, 70, 72, 75, 75, 79, 87, 87, 89, 91, 98, 98, 99, 101, 111, 111, 116, 117, 132, 132, 136, 140, 140, 142, 150, 151, 155, 158, 189, 206, 211, 214, 215, 217, 221, 223, 234, 240, 241, 245, 246, 249, 252, 252, 254, 255, 256, 271, 282, 285, 302, 306, 316, 319, 325, 327, 327, 328, 343, 343, 347, 350, 352, 357; ζ = 1/4*: 17, 25, 29, 33, 40, 43, 43, 45, 47, 49, 52, 53, 53, 54, 56, 58, 59, 63, 66, 66, 70, 71, 72, 75, 76, 78, 83, 86, 87, 91, 94, 98, 100, 101, 105, 105, 113, 114, 131 (×2), 132, 133, 145, 146, 153, 154, 158, 158, 191, 204, 211, 211, 216, 218, 221, 225, 232, 239, 243, 243, 246, 250, 251, 251, 253, 256, 258, 268, 284, 284, 301, 305, 317, 319, 324, 326, 328, 329, 342, 342, 348, 351, 352, 356; ζ = 1/2: 29 (×2), 40 (×2), 43 (×2), 47 (×2), 49 (×2), 53 (×2), 56 (×2), 58 (×2), 64 (×2), 67 (×2), 70 (×2), 75 (×2), 81 (×2), 83 (×2), 86 (×2), 92 (×2), 98 (×2), 103 (×2), 108 (×2), 130 (×2), 132 (×2), 146 (×2), 156 (×2), 160 (×2), 197 (×2), 211 (×2), 217 (×2), 223 (×2), 236 (×2), 242 (×2), 247 (×2), 251 (×2), 254 (×2), 264 (×2), 284 (×2), 303 (×2), 318 (×2), 324 (×2), 329 (×2), 342 (×2), 350 (×2), 355 (×2).", "Along (0, 0, ζ), ζ = 0: 0 (×3), 26, 37, 38, 40, 44 (×2), 48, 49, 49, 50, 53, 53, 57, 58, 59, 68, 69, 70, 70, 74, 75, 75, 77, 79, 87, 90, 91, 98, 98, 99, 101, 110, 113, 116, 117, 130, 134, 136, 140, 140, 142, 150, 151, 155, 159, 187, 189, 206, 211, 214, 217, 221, 222, 234, 238, 245, 245, 246, 249, 249, 254, 255, 256, 268, 270, 282, 285, 299, 307, 316, 319, 325, 327, 328, 328, 342, 343, 348, 350, 352, 357; ζ = 1/4*: 15, 18, 23, 32, 37, 37, 42, 42, 46, 47, 48, 51, 51, 53, 54, 56, 57, 61, 67, 68, 69, 72, 73, 75, 75, 77, 79, 84, 90, 92, 94, 97, 101, 102, 110, 112, 114, 115, 132, 133, 135, 140, 142, 143, 149, 150, 155, 158, 189, 192, 204, 208, 213, 217, 220, 223, 235, 238, 244, 244, 248, 248, 250, 253, 257, 257, 268, 269, 281, 283, 301, 306, 317, 320, 323, 325, 329, 330, 342, 343, 348, 350, 353, 357; ζ = 1/2: 25 (×2), 29 (×2), 37 (×2), 44 (×2), 49 (×2), 52 (×2), 53 (×2), 56 (×2), 57 (×2), 66 (×2), 69 (×2), 76 (×2), 78 (×2), 79 (×2), 89 (×2), 94 (×2), 104 (×2), 108 (×2), 114 (×2), 132 (×2), 138 (×2), 145 (×2), 148 (×2), 156 (×2), 192 (×2), 205 (×2), 212 (×2), 223 (×2), 238 (×2), 243 (×2), 249 (×2), 251 (×2), 259 (×2), 268 (×2), 281 (×2), 304 (×2), 319 (×2), 323 (×2), 330 (×2), 343 (×2), 349 (×2), 355 (×2).", "In PBEsol the crystal relaxed again to a volume 9% smaller than its ground state's. So a difference from a value for the ground state's structure may be partly the structure's."], "on_the_method": {"caveats": ["In PBEsol the crystal relaxed again to a volume 9% smaller than its ground state's. So a difference from a value for the ground state's structure may be partly the structure's."]}}, "run_times": {"this_calculation": ["PBEsol single point, 3 runs (28 atoms): from 22 s (24 k-points) to 51 s (96 k-points) on 4 vCPUs (AMD EPYC), summing to 1.9 min.", "PBEsol single point, 191 runs: from 31 s (28 atoms, 128 k-points) to 5.4 min (56 atoms, 64 k-points) on 16 vCPUs, summing to 5.2 h.", "PBEsol relaxation (28 atoms, 36 k-points, 11 steps): 31 s on 16 vCPUs (AMD EPYC).", "PBEsol single point with band energies, 2 runs (28 atoms, 48 k-points): 29 s (bands at 72 k-points) and 39 s (bands at 45 k-points) on 16 vCPUs.", "PBEsol single point with band energies, 3 runs (28 atoms, 48 k-points, bands at 7 k-points): 37 to 41 s each on 4 vCPUs (AMD EPYC), summing to 1.9 min.", "PBEsol DFPT permittivity and Born charges with their ground state (28 atoms, 90 k-points, 90-point k-mesh for the density and further k-points of its own for the field's response): 2.1 min on 16 vCPUs (AMD EPYC).", "phonopy, phonon spectrum and thermal properties from given force constants (28 atoms): 6 s on 4 vCPUs (AMD EPYC).", "phonopy, phonon dispersion from given force constants (28 atoms): 2 s on 4 vCPUs (AMD EPYC).", "Together these used 85 vCPU-hours."]}}